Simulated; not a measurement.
{"formula": "Mo2SBr2", "space_group": "Cmcm", "property": "relaxed structure and formation energy", "method": {"name": "r²SCAN+rVV10", "program": "dft", "known_error": "On layered crystals in our tests, it missed measured formation enthalpies by 0.08 eV per atom and volumes by 1.9% on average. Its competing phases and elements may have used any of our builds. Put on one zero, their energies agreed within 0.13 meV per atom in nine of ten, but about one magnetic run in fifty ended in another state."}, "notes": ["A learned potential took the relaxation's first steps, and DFT finished it. No distortion of lower symmetry was looked for, except any that an order of spins or orbitals brings, so the crystal may be unstable against one.", "The hull is built from a list of measured and predicted phases of these elements, in the same method. Most of those were relaxed by a learned potential and then loosely by DFT, which in a few left the potential's cell as it was.", "In our tests the cohesive energies of 22 transition metals missed by 0.4 eV per atom on average, and a compound carries its elements' errors in proportion.", "A label such as Mo1 counts that element's sites, in the structure's order.", "The formation energy is relative to bcc Mo, orthorhombic S₈ and solid Br₂.", "Our list of phases has no other structure of this formula, so none was compared.", "The gap in r²SCAN+rVV10 is typically 20 to 30% too narrow, by our tests."], "structure": {"cell": {"a": 17.407, "b": 6.619, "c": 11.976}, "sites": [["Mo", "8f", 0, 0.2451, 0.0611], ["Mo", "16h", 0.0757, 0.4155, 0.601], ["S", "4c", 0, 0.4107, 0.25], ["S", "8f", 0, 0.1165, 0.6284], ["Br", "8g", 0.1804, 0.7038, 0.25], ["Br", "16h", 0.1511, 0.2443, 0.0647]], "relaxed_in": "r²SCAN+rVV10", "before_relaxation": {"source": "a calculated one from the Materials Project", "space_group": "Cmcm", "cell": {"a": 18.013, "b": 6.674, "c": 12.039}, "sites": [["Mo", "8f", 0, 0.2464, 0.0614], ["Mo", "16h", 0.0732, 0.4154, 0.6005], ["S", "4c", 0, 0.4139, 0.25], ["S", "8f", 0, 0.1176, 0.6267], ["Br", "8g", 0.1747, 0.7008, 0.25], ["Br", "16h", 0.1465, 0.2464, 0.0648]]}}, "values": {"formation_energy_eV_per_atom": -0.821, "energy_above_hull_meV_per_atom": 0, "cohesive_energy_eV_per_atom": 4.43, "band_gap_eV": 1.2, "gap_is_direct": true, "least_direct_gap_eV": 1.2, "density_g_per_cm3": 5.54, "volume_Å3_per_atom": 23.0, "magnetic_order": "none", "dimensions_of_bonding": 2, "is_polar": false, "nearest_neighbours_Å": {"Mo–S": 2.4, "Mo–Br": 2.63}, "neighbours": {"Mo1": "3 S (1 at 2.42, 1 at 2.51 and 1 at 2.53 Å), 4 Mo (2 at 2.60 and 2 at 2.65 Å) and 2 Br at 2.63 Å", "Mo2": "2 S at 2.40 and 2.50 Å, 4 Mo at 2.60 to 2.67 Å and 3 Br (1 at 2.63, 1 at 2.64 and 1 at 2.67 Å)", "S1": "6 Mo (4 at 2.50 and 2 at 2.51 Å)", "S2": "4 Mo (2 at 2.40, 1 at 2.42 and 1 at 2.53 Å)", "Br1": "2 Mo at 2.67 Å (84° apart)", "Br2": "3 Mo (2 at 2.63 and 1 at 2.64 Å)"}, "lowest_mixture_of_other_formulas": [{"formula": "MoSBr", "space_group": "F-43m", "share_of_atoms": 0.6, "formation_energy_eV_per_atom": -0.929, "structure_is_from": "the Materials Project"}, {"formula": "MoBr2", "space_group": "Cmce", "share_of_atoms": 0.3, "formation_energy_eV_per_atom": -0.78, "structure_is_from": "the Materials Project"}, {"formula": "Mo", "share_of_atoms": 0.1}], "energy_above_that_mixture_meV_per_atom": -30}, "measured": ["Measured: band gap 1.64 eV (single crystal, 298 K, cleaved surface, p-type, scanning tunneling spectroscopy).", "Measured: band gap 1.64 eV (292 K, scanning tunnelling spectroscopy).", "Measured: density 5.656 g/cm³ (single crystal, 297 K, X-ray density, single-crystal XRD).", "Measured: density 5.7 g/cm³ (single crystal, 100 K, X-ray density, single-crystal XRD)."], "notes_on_the_results": {"notes": ["Through its 3 S and 2 Br, Mo1 shares edges with 5 Mo, and corners with 5 Mo (Mo–S–Mo 128 to 147°). Through its 2 S and 3 Br, Mo2 shares edges with 5 Mo, and corners with 3 Mo (Mo–S–Mo 125 to 147°).", "The strongest bonds, judged by their lengths, form layers, and the shortest contact between those is Br–Br at 3.69 Å.", "No lower state came from starting with parallel or opposed spins.", "The band gap is direct, at a point near k = (0, 0.53, 0). The valence bands are as high at the zone-boundary point k = (0.5, 0.5, 0), to within 0.01 eV. Here k is in the reciprocal axes of the conventional cell."]}, "run_times": {"relaxation_and_ground_state": ["r²SCAN+rVV10 single point, 2 runs (30 atoms): 10 s (12 k-points, light settings) and 91 s (16 k-points, spin-polarised) on 4 vCPUs.", "r²SCAN+rVV10 single point (30 atoms, 12 k-points, spin-polarised, light settings): 21 s on 16 vCPUs (AMD EPYC).", "r²SCAN+rVV10 relaxation (30 atoms, 16 k-points, 7 steps): 54 s on 4 vCPUs (Intel Xeon Platinum 8488C).", "r²SCAN+rVV10 relaxation (30 atoms, 72 k-points, 2 steps): 3 s on one H100 GPU.", "r²SCAN+rVV10 single point with band energies (30 atoms, 16 k-points, bands at 37 k-points): 3 s on one H100 GPU.", "r²SCAN+rVV10 single point with band energies (30 atoms, 16 k-points, bands at 16 k-points): 16 s on 16 vCPUs (AMD EPYC).", "Together these used 20 vCPU-minutes and 6 s of an H100."]}}